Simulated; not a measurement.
{"formula": "Na2Mg(CO3)2", "space_group": "R-3", "property": "relaxed structure and ground state", "method": {"name": "revPBE+D3", "program": "dft", "in_general": "The crystal is relaxed with density functional theory in a plane-wave PAW code, using revPBE+D3, with spin. That is revPBE, a GGA functional, with the D3(BJ) correction for dispersion forces. DFT starts from a learned potential's guess (PET-MAD or PET-OMat) where that lies near the starting structure, and from the starting structure too where the guess goes far. A few collinear magnetic orders are tried wherever a moment survives, and the relaxation keeps the starting symmetry unless such an order lowers it. All this is at 0 K, for perfectly ordered crystals, without zero-point energy, spin–orbit coupling or a Hubbard U."}, "structure": {"cell": {"a": 4.972, "c": 16.365}, "sites": [["Na", "6c", 0, 0, 0.2001], ["Mg", "3a", 0, 0, 0], ["C", "6c", 0, 0, 0.4093], ["O", "18f", 0.0438, 0.4505, 0.256]], "relaxed_in": "revPBE+D3", "starting_structure": "a measured one from the Crystallography Open Database", "before_relaxation": {"space_group": "R-3", "cell": {"a": 4.942, "c": 16.406}, "sites": [["Na", "6c", 0, 0, 0.196], ["Mg", "3a", 0, 0, 0], ["C", "6c", 0, 0, 0.41], ["O", "18f", 0.0403, 0.4657, 0.2567]]}}, "values": {"volume_Å3_per_atom": 10.62, "density_g_per_cm3": 2.71, "formation_energy_eV_per_atom": -1.884, "band_gap_eV": 4.61, "least_direct_gap_eV": 4.72, "magnetic_order": "none"}, "measured": ["Measured at an unlisted temperature: a = 4.942 Å and c = 16.406 Å (American Mineralogist 58, 211, 1973; COD 9000298). The relaxed volume is 1.0% larger. In the measured cell, the relaxed fractional coordinates put every atom within 0.09 Å of its measured place."], "notes_on_the_results": {"notes": ["Relaxed Na₂Mg(CO₃)₂: space group R-3, 11 atoms in the primitive cell, 10.62 Å³ per atom, 2.71 g/cm³", "Neighbours: Na has 6 O (3 at 2.33 and 3 at 2.61 Å) [3 more O at 2.99 Å]. Mg has 6 O at 2.09 Å [MgO₆ octahedron]. C has 3 O at 1.30 Å. O has 1 C at 1.30 Å, 1 Mg at 2.09 Å and 2 Na at 2.33 and 2.61 Å. The shortest Na–Na distance is 3.07 Å and Na–Mg 3.27 Å.", "Formation energy: −1.884 eV per atom, from bcc Na (space group Im-3m), hcp Mg (space group P6_3/mmc), graphite (space group P6_3/mmc) and O₂ molecules.", "Magnetism: no moments survive from a start with parallel spins.", "Band gap (revPBE+D3): 4.61 eV, indirect, from the zone-boundary point k = (0.5, 0, 0.5) to Γ. The least direct gap is 4.72 eV, at Γ. Here k is in the reciprocal axes of the conventional cell."]}, "run_times": {"this_calculation": ["revPBE+D3 single point, 2 runs (11 atoms): 9 s (98 k-points, spin-polarised) and 9 s (400 k-points) on 4 vCPUs (Intel Xeon).", "revPBE+D3 relaxation (11 atoms, 98 k-points, 7 steps): 7 s on 4 vCPUs (Intel Xeon).", "revPBE+D3 single point with band energies, 2 runs (11 atoms, 81 k-points): 5 s (bands at 31 k-points) and 9 s (bands at 138 k-points) on 4 vCPUs (Intel Xeon).", "s-dftd3, D3 dispersion energies at several volumes (11 atoms): 1 s on 4 vCPUs (AMD EPYC).", "Together these used 2.7 vCPU-minutes."]}}